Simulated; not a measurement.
{"formula": "MgAg2In", "space_group": "P4/mmm", "property": "plasma frequency and Fermi velocity", "method": {"name": "r²SCAN", "program": "The DFT code and BoltzTraP2 26.3.1", "known_error": "In our tests on 28 metals, its plasma frequencies missed the measured ones by 13% in the median and were mostly too high, most of all in the magnets Fe and FeSn, at 1.7 and 2.6 times the measured."}, "notes": ["BoltzTraP2 interpolated the bands from 605 irreducible k-points. The sums over the Fermi surface are at 300 K, without spin–orbit coupling. The plasma frequency is Drude's, unscreened. All electrons are taken to have one mean free path λ, which isn't calculated. Correlations that make electrons heavier are left out."], "values": {"plasma_frequency_eV": 7.31, "rms_fermi_velocity_1e5_m_per_s": 12.2, "resistivity_times_mean_free_path_1e-16_ohm_m2": 11.9, "lowest_plasma_frequency_eV": 6.56, "highest_plasma_frequency_eV": 7.66, "resistivity_times_mean_free_path_along_best_axis_1e-16_ohm_m2": 11.1, "resistivity_times_mean_free_path_along_worst_axis_1e-16_ohm_m2": 14.0}, "structure": {"cell": {"a": 3.428, "c": 6.472}, "sites": [["Mg", "1a", 0, 0, 0], ["Ag", "2h", 0.5, 0.5, 0.233], ["In", "1b", 0, 0, 0.5]], "relaxed_in": "r²SCAN", "starting_structure": "a calculated one from the Alexandria database"}, "ground_state": {"method": "r²SCAN", "program": "dft", "energy_above_hull_meV_per_atom": 30, "magnetic_order": "none"}, "notes_on_the_results": {"notes": ["The plasma frequency is 7.66 eV in the ab plane and 6.56 along c, with a root mean square of 7.31. On their own k-mesh, these sums have 0.26 states per eV and atom at the Fermi level.", "The resistivity times λ is 11.1 × 10⁻¹⁶ Ω m² in the ab plane and 14.0 along c, with a harmonic mean of 11.9.", "The remaining notes are on the crystal's structure and ground state.", "The crystal's relaxation began in space group P2/m with 4 atoms in the primitive cell, and ended within 0.03 Å of the higher symmetry of space group P4/mmm.", "The crystal lies 30 meV per atom above another structure of this formula, one from the Materials Project in space group Fm-3m."]}, "run_times": {"this_property": ["r²SCAN single point with band energies, 5 runs (4 atoms, 576 k-points): from 8 s (bands at 105 k-points) to 17 s (bands at 320 k-points) on 4 vCPUs, summing to 68 s.", "BoltzTraP2, band interpolation and Boltzmann transport, 3 runs (4 atoms, 4 bands): from 7 s (252 irreducible k-points) to 8 s (105 irreducible k-points) on 4 vCPUs (AMD EPYC), summing to 22 s.", "Together these used 6.0 vCPU-minutes."]}}